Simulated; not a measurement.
{"formula": "Cs3Rb4AgF8", "space_group": "C2/m", "property": "Bader charges", "method": {"name": "r²SCAN, with Bader's analysis of the density", "program": "our DFT code", "known_error": "In our tests on over 100 crystals, our DFT code's and VASP's mean charges of an element differed by 0.01 e in the median, and by about 0.3 e at most, in perchlorates, where our DFT code's match a calculation with all the electrons."}, "notes": ["A Bader charge is not an oxidation state: in a salt it's usually smaller, and in an alloy it also counts how the atoms share the space.", "Our own script averages the atoms' charges, and gives any maximum of the density on a bond between two like atoms of a non-metal or metalloid to those atoms.", "The remaining notes are on the crystal's structure and ground state.", "r²SCAN puts Cu's and Ag's filled d levels too high, so such a compound's gap is typically 1 to 2 eV too narrow, and can close."], "structure": {"cell": {"a": 14.077, "b": 8.024, "c": 7.965, "beta": 123.91}, "sites": [["Cs", "2a", 0, 0, 0], ["Cs", "4e", 0.25, 0.25, 0], ["Rb", "2c", 0, 0, 0.5], ["Rb", "2d", 0, 0.5, 0.5], ["Rb", "4f", 0.25, 0.25, 0.5], ["Ag", "2b", 0, 0.5, 0], ["F", "4i", 0.2269, 0, 0.7145], ["F", "4i", 0.2565, 0, 0.269], ["F", "8j", 0.0055, 0.2848, 0.2312]], "relaxed_in": "r²SCAN", "starting_structure": "a calculated one from the Alexandria database"}, "values": {"mean_charges_e": {"Cs": 0.89, "Rb": 0.89, "Ag": 0.73, "F": -0.87}, "mean_basin_volumes_Å3": {"Cs": 34.1, "Rb": 26.5, "Ag": 24.4, "F": 17.6}}, "ground_state": {"method": "r²SCAN", "program": "our DFT code", "energy_above_hull_meV_per_atom": 53, "magnetic_order": "none"}, "run_times": {"this_property": ["Our DFT code, r²SCAN single point with Bader charges (16 atoms, 120 k-points): 15 s on 16 vCPUs (Intel Xeon)."]}}